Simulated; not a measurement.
{"formula": "C6H4BClFIO2", "space_group": "P-1", "property": "electric field gradients and quadrupole couplings", "method": {"name": "r²SCAN+rVV10", "program": "dft", "known_error": "In our tests on 74 crystals, 83 quadrupole couplings of various elements lay typically 10% from the measured ones, and within 25% four times in five, though small ones can be far off."}, "notes": ["The gradients are for atoms at rest. Vzz is the tensor's principal value of largest size. A coupling is the size of eQVzz/h, for the isotope's tabulated quadrupole moment Q (Stone, IAEA, INDC(NDS)-0833, 2021). A site's number counts its element's sites in the structure's order.", "Spin–orbit coupling is left out, which can move the gradients at and beside I. In our tests it moved some heavy elements' by next to nothing, and Bi's in Bi₂Se₃ by over half.", "Our tests had no ²H. Where water or a CH₃, NH₃ or NH₄ group turns, a measured coupling is an average, and can be far smaller.", "The remaining notes are on the crystal's structure and ground state.", "In a crystal of molecules, the gap in r²SCAN+rVV10 was typically 35 to 45% narrower than by G₀W₀ in our tests."], "caution": "Some of these results are doubtful; see the notes after them.", "values": {"sites": {"C1": {"Vzz_1e21_V_per_m2": -3.41, "asymmetry": 0.69}, "C2": {"Vzz_1e21_V_per_m2": 2.45, "asymmetry": 0.42}, "C3": {"Vzz_1e21_V_per_m2": -2.57, "asymmetry": 0.97}, "C4": {"Vzz_1e21_V_per_m2": -2.38, "asymmetry": 0.96}, "C5": {"Vzz_1e21_V_per_m2": -3.4, "asymmetry": 0.68}, "C6": {"Vzz_1e21_V_per_m2": 2.4, "asymmetry": 0.41}, "C7": {"Vzz_1e21_V_per_m2": -4.28, "asymmetry": 0.69}, "C8": {"Vzz_1e21_V_per_m2": 3.34, "asymmetry": 0.09}, "C9": {"Vzz_1e21_V_per_m2": 2.38, "asymmetry": 0.23}, "C10": {"Vzz_1e21_V_per_m2": -4.29, "asymmetry": 0.71}, "C11": {"Vzz_1e21_V_per_m2": 3.14, "asymmetry": 0.03}, "C12": {"Vzz_1e21_V_per_m2": 2.26, "asymmetry": 0.22}, "H1": {"Vzz_1e21_V_per_m2": 2.85, "asymmetry": 0.07, "isotope": "2H", "quadrupole_coupling_size_MHz": 0.197, "highest_NQR_line_MHz": 0.151}, "H2": {"Vzz_1e21_V_per_m2": 2.86, "asymmetry": 0.06, "isotope": "2H", "quadrupole_coupling_size_MHz": 0.198, "highest_NQR_line_MHz": 0.152}, "H3": {"Vzz_1e21_V_per_m2": 3.69, "asymmetry": 0.05, "isotope": "2H", "quadrupole_coupling_size_MHz": 0.255, "highest_NQR_line_MHz": 0.194}, "H4": {"Vzz_1e21_V_per_m2": 2.84, "asymmetry": 0.05, "isotope": "2H", "quadrupole_coupling_size_MHz": 0.196, "highest_NQR_line_MHz": 0.15}, "H5": {"Vzz_1e21_V_per_m2": 2.92, "asymmetry": 0.06, "isotope": "2H", "quadrupole_coupling_size_MHz": 0.202, "highest_NQR_line_MHz": 0.155}, "H6": {"Vzz_1e21_V_per_m2": 2.95, "asymmetry": 0.06, "isotope": "2H", "quadrupole_coupling_size_MHz": 0.204, "highest_NQR_line_MHz": 0.156}, "H7": {"Vzz_1e21_V_per_m2": 3.2, "asymmetry": 0.11, "isotope": "2H", "quadrupole_coupling_size_MHz": 0.221, "highest_NQR_line_MHz": 0.172}, "H8": {"Vzz_1e21_V_per_m2": 2.87, "asymmetry": 0.06, "isotope": "2H", "quadrupole_coupling_size_MHz": 0.198, "highest_NQR_line_MHz": 0.152}, "B1": {"Vzz_1e21_V_per_m2": 2.75, "asymmetry": 0.32, "isotope": "11B", "quadrupole_coupling_size_MHz": 2.7, "highest_NQR_line_MHz": 1.37}, "B2": {"Vzz_1e21_V_per_m2": 2.78, "asymmetry": 0.34, "isotope": "11B", "quadrupole_coupling_size_MHz": 2.73, "highest_NQR_line_MHz": 1.39}, "O1": {"Vzz_1e21_V_per_m2": 11.0, "asymmetry": 0.15, "isotope": "17O", "quadrupole_coupling_size_MHz": 6.81, "highest_NQR_line_MHz": 2.03}, "O2": {"Vzz_1e21_V_per_m2": 10.1, "asymmetry": 0.42, "isotope": "17O", "quadrupole_coupling_size_MHz": 6.26, "highest_NQR_line_MHz": 1.82}, "O3": {"Vzz_1e21_V_per_m2": 9.67, "asymmetry": 0.42, "isotope": "17O", "quadrupole_coupling_size_MHz": 5.98, "highest_NQR_line_MHz": 1.74}, "O4": {"Vzz_1e21_V_per_m2": 8.74, "asymmetry": 0.54, "isotope": "17O", "quadrupole_coupling_size_MHz": 5.41, "highest_NQR_line_MHz": 1.54}, "I1": {"Vzz_1e21_V_per_m2": -139, "asymmetry": 0.79, "isotope": "127I", "quadrupole_coupling_size_MHz": 2310, "highest_NQR_line_MHz": 633}, "I2": {"Vzz_1e21_V_per_m2": -143, "asymmetry": 0.79, "isotope": "127I", "quadrupole_coupling_size_MHz": 2376, "highest_NQR_line_MHz": 651}, "Cl1": {"Vzz_1e21_V_per_m2": 22.3, "asymmetry": 0.23, "Vzz_axis": "towards a neighbouring I", "isotope": "35Cl", "quadrupole_coupling_size_MHz": 44.1, "highest_NQR_line_MHz": 22.2}, "Cl2": {"Vzz_1e21_V_per_m2": 21.1, "asymmetry": 0.13, "Vzz_axis": "towards a neighbouring I", "isotope": "35Cl", "quadrupole_coupling_size_MHz": 41.6, "highest_NQR_line_MHz": 20.9}, "F1": {"Vzz_1e21_V_per_m2": 27.2, "asymmetry": 0.21}, "F2": {"Vzz_1e21_V_per_m2": 27.3, "asymmetry": 0.25}}}, "structure": {"cell": {"a": 7.369, "b": 10.141, "c": 11.658, "alpha": 109.8, "beta": 99.86, "gamma": 95.92}, "sites": [["C", "2i", 0.0082, 0.0904, 0.3203], ["C", "2i", 0.05, 0.5921, 0.743], ["C", "2i", 0.0603, 0.8845, 0.5718], ["C", "2i", 0.0731, 0.3849, 0.0688], ["C", "2i", 0.0872, 0.4359, 0.1975], ["C", "2i", 0.0897, 0.9896, 0.7995], ["C", "2i", 0.0972, 0.7015, 1.0007], ["C", "2i", 0.2156, 0.6808, 0.8186], ["C", "2i", 0.2401, 0.7365, 0.9477], ["C", "2i", 0.2447, 0.9498, 0.592], ["C", "2i", 0.2728, 0.0519, 0.8121], ["C", "2i", 0.3519, 0.0337, 0.7089], ["H", "2i", 0.0314, 0.5487, 0.6426], ["H", "2i", 0.0293, 1.0039, 0.8802], ["H", "2i", 0.1094, 0.293, 0.7419], ["H", "2i", 0.3264, 0.708, 0.776], ["H", "2i", 0.3532, 0.1163, 0.9049], ["H", "2i", 0.3666, 0.8075, 1.0069], ["H", "2i", 0.3842, 0.4231, 0.8925], ["H", "2i", 0.4941, 0.0828, 0.7183], ["B", "2i", 0.0749, 0.2099, 0.5559], ["B", "2i", 0.2473, 0.4282, 0.0215], ["O", "2i", 0.0173, 0.2417, 0.6642], ["O", "2i", 0.2521, 0.2551, 0.5467], ["O", "2i", 0.2599, 0.3851, 0.8998], ["O", "2i", 0.3943, 0.5154, 0.114], ["I", "2i", 0.2899, 0.1949, 0.3648], ["I", "2i", 0.3544, 0.5604, 0.2959], ["Cl", "2i", 0.2781, 0.5909, 0.5028], ["Cl", "2i", 0.3053, 0.1165, 0.1366], ["F", "2i", 0.1246, 0.7528, 0.1259], ["F", "2i", 0.3224, 0.9304, 0.4926]], "relaxed_in": "r²SCAN+rVV10", "starting_structure": "a measured one from the Crystallography Open Database"}, "ground_state": {"method": "r²SCAN+rVV10", "program": "dft", "energy_above_hull_meV_per_atom": 357, "magnetic_order": "none"}, "notes_on_the_results": {"notes": ["By Löwdin's projections, Cl1's p orbital along the axis of Vzz holds 1.55 electrons, and the two across it 1.95 each on average; Cl2's p orbital along the axis of Vzz holds 1.58 electrons, and the two across it 1.96 each on average. These counts move charge from anions to cations, so they compare only between sites with like neighbours, and to about 0.03 electron. In our tests such counts followed large changes of a gradient, but not always those of about 10%.", "Where the asymmetry is near 1, Vzz's sign and axis say little.", "The remaining notes are on the crystal's structure and ground state.", "Its volume ends 6% smaller than in the measured structure from which it began. The calculation leaves out thermal and zero-point expansion."]}, "run_times": {"this_property": ["r²SCAN+rVV10 single point with electric field gradients (64 atoms, 60 k-points): 58 s on 16 vCPUs (Intel Xeon).", "r²SCAN+rVV10 single point (64 atoms, 60 k-points): 69 s on 16 vCPUs (Intel Xeon).", "Together these used 34 vCPU-minutes."]}}